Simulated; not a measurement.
{"formula": "RaZnH4", "space_group": "Pnma", "property": "spin–orbit splittings at the band edges", "method": {"name": "r²SCAN with spin–orbit coupling", "program": "dft", "known_error": "In our tests on 11 semiconductors with no atom heavier than tellurium, r²SCAN's split-off energies were typically 5% under the measured ones (in Carrier and Wei, arXiv:cond-mat/0403409), while its gaps are usually too narrow, and its spin splittings have had only one test against measurement (Sakano et al., arXiv:1205.3005)."}, "notes": ["The bands, and so the gap, were made self-consistent with spin–orbit coupling, with no atom moved.", "The crystal has an inversion, which with time reversal keeps every level twofold, so no band's spins are split.", "Coordinates of k are in the reciprocal axes of the conventional cell.", "The remaining notes are on the crystal's structure and ground state.", "Nearly all the compounds of Ra from which the hull is built are copies of like elements' compounds, so a missing competing phase is likelier than usual.", "The gap in r²SCAN is typically 20 to 30% too narrow, by our tests."], "structure": {"cell": {"a": 9.272, "b": 5.327, "c": 7.339}, "sites": [["Ra", "4c", 0.1872, 0.25, 0.1553], ["Zn", "4c", 0.0528, 0.25, 0.695], ["H", "4c", 0.1767, 0.25, 0.5375], ["H", "4c", 0.3828, 0.25, 0.8588], ["H", "8d", 0.0831, 0.0042, 0.8269]], "relaxed_in": "r²SCAN", "starting_structure": "a guess, made by putting other elements into another crystal's structure, with its cell estimated from like compounds, by learned potentials and a fit to DFT's volumes"}, "values": {"r²SCAN_gap_without_the_coupling_eV": 3.61, "r²SCAN_gap_with_the_coupling_eV": 3.6, "valence_top_at": "near k = (0.3, 0.15, 0)", "conduction_bottom_at": "Γ", "valence_spin_splitting_meV": 0, "valence_spin_splitting_coefficient_α_eV_Å": 0, "conduction_spin_splitting_meV": 0, "conduction_spin_splitting_coefficient_α_eV_Å": 0}, "ground_state": {"method": "r²SCAN", "program": "dft", "energy_above_hull_meV_per_atom": 0, "magnetic_order": "none"}, "notes_on_the_results": {"notes": ["Without the coupling, neither edge is a threefold level that lies clear of the other bands, so no split-off energy is given."]}, "run_times": {"this_property": ["r²SCAN+SOC single point with band energies (24 atoms, 45 k-points, with a search for the band edges over many further k-points): 19 min on 16 vCPUs (Intel Xeon)."]}}